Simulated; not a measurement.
{"formula": "Sr2ZnSn2OS6", "space_group": "P-42_1m", "property": "the gap and the moments in a hybrid functional", "method": {"name": "a hybrid functional, starting from the crystal as relaxed in r²SCAN", "program": "dft", "settings": {"hybrid": "PBE0"}, "run_in": "PBE0", "as_run": ["The DFT code calculated the crystal as relaxed in r²SCAN, with no atom moved, in PBE0, which has 25% exact exchange at every range, with the rest of exchange and correlation from PBE."], "in_general": "Bands and any moments are made self-consistent in the hybrid from the ground state's magnetic order, with atoms held and without spin–orbit coupling. The less a crystal screens, the more exact exchange it needs. In our tests against 125 nonmagnetic solids' measured gaps, HSE06 was mostly nearer where PBE0 gave under 5 eV, which averaged 0.5 too wide. PBE0 was nearer above. Beyond 6.5 eV both fell short. The DFT code gives the levels and the moments, and our own scripts find the band edges among them."}, "notes": ["The DFT code calculated the crystal as relaxed in r²SCAN, with no atom moved, in PBE0, which has 25% exact exchange at every range, with the rest of exchange and correlation from PBE."], "values": {"band_gap_by_PBE0_in_eV": 3.81}, "structure": {"cell": {"a": 9.702, "c": 6.367}, "sites": [["Sr", "4e", 0.1569, 0.6569, 0.4906], ["Zn", "2a", 0, 0, 0], ["Sn", "4e", 0.3669, 0.8669, 0.931], ["O", "2c", 0, 0.5, 0.2094], ["S", "4e", 0.3662, 0.8662, 0.2978], ["S", "8f", 0.0631, 0.1635, 0.2489]], "relaxed_in": "r²SCAN", "starting_structure": "a measured one from the Crystallography Open Database"}, "notes_on_the_results": {"notes": ["Band gap (PBE0): 3.81 eV, indirect, from M to Γ. The least direct gap is 3.84 eV, at Γ. r²SCAN's own gap is 2.47 eV, and its least direct gap is 2.51 eV."]}, "run_times": {"this_calculation": ["PBE0 single point (24 atoms, 16 k-points): 40 s on 32 vCPUs (AMD EPYC)."]}}